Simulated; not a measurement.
{"material": "P6₃/mmc Ti₃SiC₂(0001) on Pm-3m ScPt(111)", "family": "joints between two conductors", "design": {"substrate": "ScPt", "film": "Ti3SiC2", "fit": 1}, "method": "One abrupt interface between two stoichiometric slabs in vacuum, at 0 K, with the film strained to the substrate. Indices are on the axes of each space group's standard setting. Each crystal was relaxed beforehand in r²SCAN+rVV10 in VASP. The learned potential PET-MAD ranked its faces and endings, and with D3 chose the arrangement, and but for magnetic metals and some other magnets set the film's thinning and inner displacements and each slab's far face, which DFT holds as they are. r²SCAN+rVV10 in our DFT code (PAW, 480 eV, dipole correction) relaxed up to 6 Å on each side of the interface, and the same atoms of each slab alone, for up to three pairs of endings. The values are those of the pair with the highest work of separation less the cost of its two cuts, which is the potential's less what the bare slabs gain in DFT.", "check_against_measurements": {"summary": "The works were compared with published values for 30 pairs. The 6 pairs of solid elements, whose values rest on estimated surface energies, were 0.27 J/m² off (root mean square), but the 24 of a metal on a carbide, nitride or boride, mostly measured as liquid drops and then raised by 28% (the median by which the solid metals' calculated surface energies exceed their liquids' measured surface tensions), were 1.3 J/m² too high on average, and their differences hardly beat predicting none (1.15 against 1.26 J/m²). The work functions of 41 faces, nearly all of elements, were 0.31 eV off, and 0.11 eV too low on average. Works between other compounds, and the distance, are unchecked. About a fifth of the library was added after this comparison: most of its magnets, ordered alloys and semimetals, every crystal of over 24 atoms, and those with Pr, Nd or a noble gas.", "properties": {"work of separation": {"bar": "missed, with an error in a change of 1.18 J/m², against a bar of 0.45 and 1.44 for predicting no change", "least_change_taken_as_resolved": "1.45 J/m²"}, "contact potential": {"bar": "missed, with an error in a change of 0.41 eV, against a bar of 0.30 and 0.82 for predicting no change", "least_change_taken_as_resolved": "0.45 eV"}}}, "warnings": ["Nothing tests how far the two crystals would react in time, or whether this interface could be grown. Other faces, endings or oxygen contents can give very different values."], "substrate": {"formula": "ScPt", "space_group": "Pm-3m", "lattice_lengths_A": [3.282, 3.282, 3.282], "face": "(111)", "cells_in_the_ending": 1, "outer_planes_before_relaxing": "Pt, Sc at 0.9 Å, Pt at 1.9 Å, Sc at 2.8 Å", "on_the_relaxed_bare_face": "each element's outermost atom lies at a depth of 0.0 Å for Pt and 0.5 Å for Sc", "bare_work_function_eV": 4.35}, "film": {"formula": "Ti3SiC2", "space_group": "P6_3/mmc", "lattice_lengths_A": [3.066, 3.066, 17.651], "face": "(0001)", "cells_in_the_ending": 1, "outer_planes_before_relaxing": "Si, Ti at 2.0 Å", "on_the_relaxed_bare_face": "each element's outermost atom lies at a depth of 0.0 Å for Si, 2.4 Å for Ti and 3.6 Å for C", "note": "The lattice lengths are the unstrained crystal's, and the bare levels the strained film's.", "bare_work_function_eV": 5.12}, "fit": "7 cells of Ti₃SiC₂(0001) on 3 of ScPt(111), with [1-540] along [1-21], in 56.0 Å² and 126 atoms; the film is strained by −0.9% and −0.9% in the plane and +0.6% along its normal", "values": {"work_of_separation_J_per_m2": 3.73, "shortest_distance_across_A": 2.33, "contact_potential_eV": 0.77}, "standard_errors": {}, "definitions": {"work_of_separation_J_per_m2": "The energy to part the interface into two relaxed slabs, with the film still strained.", "shortest_distance_across_A": "The shortest distance between an atom of the substrate and one of the film.", "contact_potential_eV": "The film's work function less the substrate's, on the bare faces that join."}, "search": ["the learned potential PET-MAD, with D3's dispersion, relaxed 64 placings of 4 pairs of endings, and has a work of separation of 4.16 J/m² for this one", "ScPt ends, before relaxing and in one cell of its face, in Pt, Sc at 0.9 Å, Pt at 1.9 Å, Sc at 2.8 Å", "Ti₃SiC₂ ends, before relaxing and in one cell of its face, in Si, Ti at 2.0 Å"], "other_endings": ["in the same DFT with Ti₃SiC₂ ending in Ti, C at 1.1 Å, Ti at 2.4 Å, which ranks 0.38 J/m² behind: contact potential +0.49 eV and work of separation 3.60 J/m², with a bare work function of 4.85 eV for Ti₃SiC₂ and Ti–Pt nearest across (its joined cell's furthest atom, of Pt, moved 0.40 Å)", "in the same DFT with ScPt ending in Sc, Pt at 0.9 Å, Sc at 1.9 Å, Pt at 2.8 Å, which ranks 0.55 J/m² behind: contact potential +2.35 eV and work of separation 3.17 J/m², with a bare work function of 2.77 eV for ScPt and Si–Pt nearest across (its joined cell's furthest atom, of Si, moved 1.37 Å; less sure, for a rearranged joined cell)"], "bonding": "shortest distance across 2.33 Å (Si–Pt, the film's atom first); contacts within 1.17 times their covalent radii and 0.7 Å of both atoms' shortest: Si–Pt 23.2 per nm² at 2.33–2.60 Å, Si–Sc 10.7 per nm² at 2.77–2.86 Å", "structure": {"cell_A": [[0.0, 8.039, 0.0], [-6.962, -4.02, 0.0], [0.0, 0.0, 43.2]], "symbols": "Sc Pt Sc Pt Sc Pt Sc Pt Sc Pt Sc Pt Sc Pt Sc Pt Sc Pt Sc Pt Sc Pt Sc Pt Sc Pt Sc Pt Sc Pt Sc Pt Sc Pt Sc Pt Sc Pt Sc Pt Sc Pt Ti C Ti C Ti Si Ti C Ti C Ti Si Ti C Ti C Ti Si Ti C Ti C Ti Si Ti C Ti C Ti Si Ti C Ti C Ti Si Ti C Ti C Ti Si Ti C Ti C Ti Si Ti C Ti C Ti Si Ti C Ti C Ti Si Ti C Ti C Ti Si Ti C Ti C Ti Si Ti C Ti C Ti Si Ti C Ti C Ti Si", "substrate_atoms": 42, "positions_from_the_learned_potential_A": [[-4.64, 2.68, 7.04], [-2.32, 1.34, 7.95], [-4.64, -0.0, 8.79], [-4.64, 2.68, 9.73], [-2.32, 1.34, 10.71], [-4.64, -0.0, 11.59], [-4.64, 2.68, 12.56], [-2.32, 1.34, 13.51], [-4.65, -0.0, 14.53], [-4.68, 2.73, 15.33], [-2.49, 1.41, 16.37], [-4.66, -0.0, 17.4], [-5.07, 2.97, 18.24], [-2.86, 1.64, 19.21], [-6.96, -1.34, 7.04], [-4.64, 5.36, 7.95], [-6.96, 4.02, 8.79], [-6.96, -1.34, 9.73], [-4.64, 5.36, 10.71], [-6.96, 4.02, 11.59], [-6.96, -1.34, 12.56], [-4.64, -2.68, 13.51], [-6.96, -4.02, 14.22], [-0.04, 2.63, 15.34], [-4.5, -2.59, 16.37], [-0.01, -0.0, 16.7], [-0.05, 2.17, 18.24], [-4.12, 5.65, 19.21], [-2.32, 6.7, 7.04], [-0.0, 5.36, 7.95], [-2.32, 4.02, 8.79], [-2.32, 6.7, 9.73], [-6.96, 1.34, 10.71], [-2.32, 4.02, 11.59], [-2.32, 6.7, 12.56], [-0.0, 5.36, 13.51], [-2.33, 4.02, 14.49], [-2.27, 6.7, 15.32], [-6.96, 1.17, 16.37], [-2.33, 4.01, 17.55], [-1.88, 6.91, 18.23], [-0.02, 4.75, 19.21], [-4.65, -0.01, 36.16], [-3.0, 0.57, 35.09], [-4.32, 1.72, 33.77], [-4.65, -0.01, 32.49], [-2.99, 0.57, 31.38], [-4.32, 1.72, 29.35], [-2.99, 0.57, 27.31], [-4.65, -0.0, 26.19], [-4.31, 1.74, 24.91], [-2.98, 0.6, 23.65], [-4.65, -0.0, 22.63], [-4.91, 1.43, 20.51], [-6.64, -2.3, 36.16], [-4.98, -1.73, 35.09], [-6.31, -0.58, 33.77], [-6.64, -2.3, 32.49], [-4.98, -1.73, 31.38], [-6.31, -0.58, 29.35], [-4.98, -1.73, 27.31], [-6.64, -2.3, 26.19], [-6.33, -0.57, 24.91], [-4.96, -1.75, 23.65], [-6.64, -2.3, 22.58], [-5.77, -0.94, 20.51], [-3.66, 5.16, 36.16], [-2.0, 5.73, 35.09], [-3.33, -1.15, 33.77], [-3.66, 5.16, 32.49], [-2.0, 5.74, 31.38], [-3.32, -1.15, 29.35], [-2.0, 5.74, 27.31], [-3.66, 5.16, 26.19], [-3.32, -1.17, 24.91], [-2.01, 5.7, 23.55], [-3.68, 5.18, 22.38], [-3.29, -0.51, 20.51], [-1.67, -0.58, 36.16], [-0.01, 8.03, 35.09], [-1.34, 1.14, 33.77], [-1.67, -0.58, 32.49], [-0.01, 8.03, 31.38], [-1.34, 1.14, 29.35], [-0.01, -0.0, 27.31], [-1.67, -0.58, 26.19], [-1.35, 1.16, 24.91], [-0.01, -0.0, 23.69], [-1.67, -0.57, 22.58], [-1.09, 0.91, 20.54], [-5.65, 2.86, 36.16], [-3.99, 3.44, 35.09], [-5.32, 4.59, 33.77], [-5.65, 2.86, 32.49], [-3.99, 3.44, 31.38], [-5.31, 4.59, 29.35], [-3.99, 3.44, 27.31], [-5.65, 2.87, 26.19], [-5.29, 4.59, 24.91], [-3.95, 3.45, 23.55], [-5.65, 2.87, 22.58], [-5.65, 4.49, 20.54], [-2.66, 2.29, 36.16], [-1.01, 2.86, 35.09], [-2.33, 4.01, 33.77], [-2.66, 2.29, 32.49], [-1.0, 2.86, 31.38], [-2.33, 4.01, 29.35], [-1.0, 2.87, 27.31], [-2.66, 2.29, 26.19], [-2.33, 4.02, 24.84], [-1.04, 2.89, 23.55], [-2.66, 2.27, 22.38], [-2.34, 4.01, 20.05], [-0.68, 4.59, 36.16], [-5.98, 1.14, 35.09], [-0.34, 6.31, 33.77], [-0.67, 4.59, 32.49], [-5.98, 1.14, 31.38], [-0.34, 6.31, 29.35], [-5.98, 1.14, 27.31], [-0.67, 4.59, 26.19], [-0.35, 6.29, 24.91], [-6.01, 1.14, 23.65], [-0.65, 4.61, 22.38], [-0.26, 6.65, 20.54]], "relaxed_positions_A": [[-4.64, 2.68, 7.04], [-2.32, 1.34, 7.95], [-4.64, -0.0, 8.79], [-4.64, 2.68, 9.73], [-2.32, 1.34, 10.71], [-4.64, -0.0, 11.59], [-4.64, 2.68, 12.56], [-2.32, 1.34, 13.51], [-4.65, 0.0, 14.54], [-4.67, 2.7, 15.36], [-2.47, 1.42, 16.39], [-4.66, 0.0, 17.38], [-5.09, 2.96, 18.26], [-2.88, 1.62, 19.24], [-6.96, -1.34, 7.04], [-4.64, 5.36, 7.95], [-6.96, 4.02, 8.79], [-6.96, -1.34, 9.73], [-4.64, 5.36, 10.71], [-6.96, 4.02, 11.59], [-6.96, -1.34, 12.56], [-4.64, -2.68, 13.51], [-6.96, -4.02, 14.26], [-0.03, 2.68, 15.36], [-4.51, -2.61, 16.38], [-0.03, 0.01, 16.73], [-0.03, 2.17, 18.25], [-4.15, 5.68, 19.21], [-2.32, 6.7, 7.04], [-0.0, 5.36, 7.95], [-2.32, 4.02, 8.79], [-2.32, 6.7, 9.73], [-6.96, 1.34, 10.71], [-2.32, 4.02, 11.59], [-2.32, 6.7, 12.56], [0.0, 5.36, 13.51], [-2.33, 4.02, 14.5], [-2.31, 6.69, 15.33], [-6.98, 1.19, 16.39], [-2.33, 4.0, 17.53], [-1.89, 6.93, 18.24], [-0.01, 4.76, 19.22], [-4.66, -0.01, 36.22], [-3.0, 0.56, 35.15], [-4.33, 1.72, 33.84], [-4.66, -0.01, 32.56], [-3.0, 0.57, 31.45], [-4.32, 1.72, 29.41], [-3.0, 0.57, 27.38], [-4.66, -0.0, 26.26], [-4.32, 1.73, 24.98], [-2.99, 0.6, 23.72], [-4.66, -0.0, 22.68], [-4.9, 1.45, 20.57], [-6.65, -2.3, 36.22], [-4.99, -1.73, 35.15], [-6.32, -0.58, 33.84], [-6.65, -2.31, 32.56], [-4.99, -1.73, 31.45], [-6.31, -0.58, 29.41], [-4.99, -1.73, 27.38], [-6.65, -2.3, 26.26], [-6.33, -0.58, 24.99], [-4.97, -1.75, 23.72], [-6.65, -2.3, 22.64], [-5.82, -0.92, 20.58], [-3.66, 5.16, 36.22], [-2.01, 5.73, 35.15], [-3.33, -1.16, 33.84], [-3.66, 5.16, 32.56], [-2.01, 5.74, 31.45], [-3.33, -1.15, 29.41], [-2.0, 5.74, 27.38], [-3.66, 5.16, 26.26], [-3.33, -1.16, 24.99], [-2.01, 5.71, 23.63], [-3.68, 5.2, 22.47], [-3.28, -0.54, 20.58], [-1.68, -0.58, 36.22], [-0.02, 8.03, 35.15], [-1.34, 1.14, 33.84], [-1.67, -0.58, 32.56], [-0.02, 8.03, 31.45], [-1.34, 1.14, 29.41], [-0.02, -0.0, 27.38], [-1.67, -0.58, 26.26], [-1.35, 1.16, 24.99], [-0.02, -0.0, 23.75], [-1.67, -0.57, 22.65], [-1.09, 0.94, 20.58], [-5.65, 2.86, 36.22], [-4.0, 3.44, 35.15], [-5.32, 4.59, 33.84], [-5.65, 2.86, 32.56], [-3.99, 3.44, 31.45], [-5.32, 4.59, 29.41], [-3.99, 3.44, 27.38], [-5.65, 2.87, 26.26], [-5.31, 4.59, 24.98], [-3.97, 3.46, 23.63], [-5.66, 2.87, 22.64], [-5.62, 4.49, 20.6], [-2.67, 2.29, 36.22], [-1.01, 2.86, 35.15], [-2.34, 4.01, 33.84], [-2.67, 2.29, 32.56], [-1.01, 2.86, 31.45], [-2.34, 4.01, 29.41], [-1.01, 2.87, 27.38], [-2.67, 2.29, 26.26], [-2.34, 4.02, 24.93], [-1.04, 2.89, 23.63], [-2.68, 2.26, 22.48], [-2.34, 4.02, 20.05], [-0.68, 4.59, 36.22], [-5.98, 1.14, 35.15], [-0.35, 6.31, 33.84], [-0.68, 4.59, 32.56], [-5.98, 1.14, 31.45], [-0.35, 6.31, 29.41], [-5.98, 1.14, 27.38], [-0.68, 4.59, 26.26], [-0.35, 6.3, 24.98], [-6.01, 1.14, 23.72], [-0.65, 4.59, 22.48], [-0.3, 6.62, 20.59]], "largest_force_eV_per_A": 0.019}, "run_times": ["structure search with the learned potential PET-MAD and D3 (126 atoms): 165 s on 16 vCPUs (Intel Xeon).", "r²SCAN+rVV10 relaxation of a slab in our DFT code, 7 runs (42 to 126 atoms): 71 to 351 s each on 16 vCPUs (Intel Xeon).", "r²SCAN+rVV10 single point of a slab in our DFT code, 3 runs (126 atoms): 272 to 450 s each on 60 vCPUs (Intel Xeon).", "r²SCAN+rVV10 single point of a slab in our DFT code, 4 runs (42 to 84 atoms): 92 to 230 s each on 16 vCPUs (Intel Xeon)."]}